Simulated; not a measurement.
{"formula": "VWPt14", "space_group": "P4/mmm", "property": "relaxed structure and formation energy", "method": {"name": "r²SCAN", "program": "our DFT code", "known_error": "On magnetic metals in our tests, it missed measured formation enthalpies by 0.08 eV per atom and volumes by 2% on average. Its competing phases and elements may have used any of our builds. Put on one zero, their energies agreed within 0.13 meV per atom in nine of ten, but about one magnetic run in fifty ended in another state."}, "notes": ["A learned potential took the relaxation's first steps, and DFT finished it. No distortion of lower symmetry was looked for, except any that an order of spins or orbitals brings, so the crystal may be unstable against one.", "The values with spin–orbit coupling rest on a further run, with no atom moved and the spins started along c. All the others leave it out. In our tests on six compounds, our DFT code and VASP differed by 0.01 eV per atom on average in the coupling's effect on the formation energy.", "The hull is built from a list of measured and predicted phases of these elements, in the same method. Most of those were relaxed by a learned potential and then loosely by DFT, which in a few left the potential's cell as it was.", "In our tests the cohesive energies of 22 transition metals missed by 0.4 eV per atom on average, and a compound carries its elements' errors in proportion.", "The states at the Fermi level are averaged over about 0.1 eV.", "A label such as Pt1 counts that element's sites, in the structure's order.", "The formation energy is relative to bcc V, bcc W and fcc Pt.", "Our list of phases has no other structure of this formula, so none was compared.", "r²SCAN can give a metal moments that are too large, or that the real one lacks, and can choose the wrong order."], "structure": {"cell": {"a": 5.535, "c": 7.91}, "sites": [["V", "1a", 0, 0, 0], ["W", "1c", 0.5, 0.5, 0], ["Pt", "1b", 0, 0, 0.5], ["Pt", "1d", 0.5, 0.5, 0.5], ["Pt", "2e", 0, 0.5, 0.5], ["Pt", "2f", 0, 0.5, 0], ["Pt", "8r", 0.2501, 0.2501, 0.2401]], "relaxed_in": "r²SCAN", "before_relaxation": {"source": "a calculated one from the Alexandria database", "space_group": "P4/mmm", "cell": {"a": 5.61, "c": 7.861}, "sites": [["V", "1a", 0, 0, 0], ["W", "1c", 0.5, 0.5, 0], ["Pt", "1b", 0, 0, 0.5], ["Pt", "1d", 0.5, 0.5, 0.5], ["Pt", "2e", 0, 0.5, 0.5], ["Pt", "2f", 0, 0.5, 0], ["Pt", "8r", 0.2494, 0.2494, 0.2401]]}}, "values": {"formation_energy_eV_per_atom": -0.245, "energy_above_hull_meV_per_atom": 24, "cohesive_energy_eV_per_atom": 6.01, "band_gap_eV": 0.0, "states_at_fermi_level_per_eV_per_atom": 0.95, "unenhanced_sommerfeld_coefficient_mJ_per_K2_per_mol_of_atoms": 2.25, "density_g_per_cm3": 20.32, "volume_Å3_per_atom": 15.15, "magnetic_order": "antiferromagnetic", "kind_of_order_is_decided_in_this_method": true, "net_moment_μB_per_formula_unit": 0.0, "formation_energy_with_spin_orbit_eV_per_atom": -0.227, "band_gap_with_spin_orbit_eV": 0.0, "states_at_fermi_level_with_spin_orbit_per_eV_per_atom": 0.96, "dimensions_of_bonding": 3, "is_polar": false, "nearest_neighbours_Å": {"Pt–Pt": 2.73, "V–Pt": 2.73, "W–Pt": 2.73}, "neighbours": {"V": "12 Pt (8 at 2.73 and 4 at 2.77 Å) [cuboctahedron]", "W": "12 Pt (8 at 2.73 and 4 at 2.77 Å) [cuboctahedron]", "Pt1, Pt2 and Pt3": "12 Pt at 2.77 to 2.84 Å [cuboctahedron]", "Pt4": "8 Pt at 2.73 Å, 2 V at 2.77 Å and 2 W at 2.77 Å [cuboctahedron]", "Pt5": "1 W at 2.73 Å, 10 Pt (2 at 2.73, 4 at 2.77 and 4 at 2.84 Å) and 1 V at 2.73 Å [cuboctahedron]"}, "shortest_distances_of_other_pairs_Å": {"V–W": 3.91}, "lowest_mixture_of_other_formulas": [{"formula": "WPt8", "space_group": "I4/mmm", "share_of_atoms": 0.562, "formation_energy_eV_per_atom": -0.208, "structure_is_from": "OQMD"}, {"formula": "VPt5", "space_group": "Cmmm", "share_of_atoms": 0.25, "formation_energy_eV_per_atom": -0.39, "structure_is_from": "Alexandria"}, {"formula": "VPt8", "space_group": "I4/mmm", "share_of_atoms": 0.188, "formation_energy_eV_per_atom": -0.294, "structure_is_from": "the Materials Project"}], "energy_above_that_mixture_meV_per_atom": 24}, "run_times": {"relaxation_and_ground_state": ["The learned potential PET-OMat, first guess at the structure, which DFT may not use (16 atoms): 10 s on 4 vCPUs (AMD EPYC).", "Our DFT code, r²SCAN single point, 4 runs (16 atoms): from 23 s (36 k-points, spin-polarised) to 52 s (192 k-points, spin-polarised, light settings) on 4 vCPUs (Intel Xeon), summing to 2.5 min.", "Our DFT code, r²SCAN single point, 11 runs (spin-polarised): from 17 s (16 atoms, 250 k-points, light settings) to 3.2 min (64 atoms, 64 k-points, light settings) on 16 vCPUs, summing to 9.9 min.", "Our DFT code, r²SCAN relaxation, 3 runs (spin-polarised): from 21 s (16 atoms, 150 k-points, 5 steps) to 3.0 min (32 atoms, 432 k-points, 4 steps) on 16 vCPUs (Intel Xeon), summing to 4.2 min.", "Our DFT code, r²SCAN single point with band energies (32 atoms, 432 k-points, bands at 69 k-points, spin-polarised): 2.5 min on 16 vCPUs (Intel Xeon).", "Our DFT code, r²SCAN single point with density of states (32 atoms, 36 k-points, 288-point k-mesh for the density of states, spin-polarised): 42 s on 16 vCPUs (Intel Xeon).", "Our DFT code, r²SCAN+SOC single point with density of states (32 atoms, 36 k-points, 288-point k-mesh for the density of states): 2.8 min on 16 vCPUs (AMD EPYC).", "Together these used 5.5 vCPU-hours."]}}